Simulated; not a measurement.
{"formula": "Y3NiHg2In3", "space_group": "P-62m", "property": "Bader charges", "method": {"name": "r²SCAN, with Bader's analysis of the density", "program": "our DFT code", "known_error": "In our tests on over 100 crystals, our DFT code's and VASP's mean charges of an element differed by 0.01 e in the median, and by about 0.3 e at most, in perchlorates, where our DFT code's match a calculation with all the electrons."}, "notes": ["A Bader charge is not an oxidation state: in a salt it's usually smaller, and in an alloy it also counts how the atoms share the space.", "Our own script averages the atoms' charges, and gives any maximum of the density on a bond between two like atoms of a non-metal or metalloid to those atoms.", "Electrons between the atoms, as in an electride, count as an atom's unless the density has a maximum there.", "The values leave out spin–orbit coupling."], "structure": {"cell": {"a": 7.617, "c": 4.093}, "sites": [["Y", "3f", 0.3942, 0, 0], ["Ni", "1a", 0, 0, 0], ["Hg", "2d", "1/3", "2/3", 0.5], ["In", "3g", 0.7627, 0, 0.5]], "relaxed_in": "r²SCAN", "starting_structure": "a calculated one from the Alexandria database"}, "values": {"mean_charges_e": {"Y": 1.67, "Ni": -0.94, "Hg": -1.62, "In": -0.28}, "mean_basin_volumes_Å3": {"Y": 16.7, "Ni": 18.5, "Hg": 31.5, "In": 24.7}}, "ground_state": {"method": "r²SCAN", "program": "our DFT code", "energy_above_hull_meV_per_atom": 0, "magnetic_order": "none"}, "run_times": {"this_property": ["Our DFT code, r²SCAN single point with Bader charges (9 atoms, 588 k-points): 59 s on 4 vCPUs (Intel Xeon)."]}}